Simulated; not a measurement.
{"formula": "WSi2", "space_group": "I4/mmm", "property": "orbital make-up of the electronic states", "method": {"name": "r²SCAN, with Löwdin's projections of the states", "program": "our DFT code", "known_error": "In our tests on 61 crystals, our DFT code and VASP agreed within 0.05 eV on a centre and 1 point on a share nine times in ten, but another choice of orbitals often changes a share by 10 to 60% of itself, and typically moves a centre by 0.1 eV, or by 0.3 for an early metal's d and 0.7 for a metal's p."}, "notes": ["Our DFT code projects the states on free atoms' orbitals, made orthogonal by Löwdin's method, and our own script averages over energy, so counts and shares are approximate.", "A shell's centre is the mean energy of the middle 80% of its filled states, over all its element's atoms, and its marks are the means around their 10% and 90% points. Its count includes its share of the bonds, so a formally empty shell has one too.", "Energies are from the Fermi level, and states are counted down to −17 eV. A shell may have gaps between its marks, so its centre is a mean and needn't be a level. Weight in a distant band can pull a mark far out, and the centre too.", "Densities of states are of both spins, and are converged to about 5%, except beside narrow peaks and in dips. Those at the Fermi level are averaged over about 0.1 eV, so beside a steep edge they take in its tail.", "The rest of the states lies in shells that aren't named, such as most elements' outer s, or in no orbital, as between the atoms. Most metals' empty p shells aren't projected on, so their neighbours' counts and shares take in part of that weight.", "These states are calculated without spin–orbit coupling, which would split W 5d."], "caution": "The crystal's structure or ground state is in some doubt; see the notes after the results.", "structure": {"cell": {"a": 3.212, "c": 7.803}, "sites": [["W", "2a", 0, 0, 0], ["Si", "4e", 0, 0, 0.3349]], "relaxed_in": "r²SCAN", "starting_structure": "a measured one from the Crystallography Open Database"}, "values": {"filled_shells": {"W 5d": {"electrons_per_atom": 5.5, "centre_eV": -3.43, "lower_mark_eV": -8.0, "upper_mark_eV": -1.1}, "Si 3p": {"electrons_per_atom": 2.7, "centre_eV": -5.19, "lower_mark_eV": -10.5, "upper_mark_eV": -2.2}}, "states_at_the_fermi_level_per_eV_per_atom": 0.064, "mean_states_per_eV_per_atom_in_ranges_from_the_fermi_level": {"−1.5 to 0 eV": 0.22, "−0.3 to 0 eV": 0.075, "0 to 0.3 eV": 0.065, "0 to 1.5 eV": 0.19}, "shares_at_the_fermi_level_percent": {"W 5d": 66, "Si 3p": 30, "the rest": 4}, "states_at_the_fermi_level_per_eV_per_atom_of_its_element": {"W 5d": 0.13, "Si 3p": 0.029}}, "ground_state": {"method": "r²SCAN", "program": "our DFT code", "energy_above_hull_meV_per_atom": 0, "magnetic_order": "none"}, "notes_on_the_results": {"notes": ["Within 1.5 eV of the Fermi level the density of states, per eV and atom and averaged over about 0.1 eV, is highest (0.35) at the upper end of that range. Within 1.5 eV of the Fermi level it is lowest (0.064) at the Fermi level.", "The remaining notes are on the crystal's structure and ground state.", "Learned potentials relaxed some other structures of this formula and put them higher, and DFT didn't calculate them, so one may still be lower."]}, "run_times": {"this_property": ["Our DFT code, r²SCAN single point with density of states (3 atoms, 12×12×12 k-mesh, 22×22×22 k-mesh for the density of states): 10 s on 4 vCPUs (AMD EPYC)."]}}